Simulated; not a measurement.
{"material": "amorphous Ho₂O₃ on Ge", "family": "amorphous insulators on silicon, germanium and other cubic channels", "design": {"channel": "Ge", "host": "Ho", "guest": null, "share": 0.3, "nitrogen": 0}, "what": "one periodic stack of amorphous Ho₂O₃ and Ge(001), with two interfaces", "formula": "Ho48Ge88O88", "method": "A stack is periodic, with two abrupt interfaces on Ge(001), and has no native oxide, interlayer, hydrogen or fixed charge. The insulator has just enough extra anions to take the electrons of the faces' cut bonds. The insulator was melted and quenched between the faces by the learned potential PET-MAD, with every mass set to 25 u, under restraints that keep the channel whole, its back bonds free of anions, the anions apart and the film unpolarised. Then r²SCAN relaxed it for up to about eight steps at one k-point, with the channel's inner planes held, and lined up the two sides by the potentials at their atoms. The insulator's edges are medians over 6 cells of the glass alone, which PET-MAD quenched and r²SCAN relaxed. They are from PBE0 with 1/ε∞ of exact exchange, in one snapshot of PET-MAD's zero-point and 300 K vibrations. The channel's edges are HSE06's at r²SCAN's lattice, with the valence edge raised as spin–orbit coupling raises r²SCAN's. The code is our DFT code, but for the channel's lattice and spin–orbit shift and the glass's ε∞, which are VASP's.", "check_against_measurements": {"summary": "This method failed its check, against internal photoemission from one group on 12 channels and photoemission from seven groups on silicon. Between channels, a change in the insulator's conduction edge over the channel's valence edge was 0.68 eV off (root mean square), where 0.5 was allowed and predicting no change gives 0.70. A change of insulator was 0.69 eV off for electrons, against 0.64, and 0.87 for holes, against 0.92. Without silica, both were about twice as far off as predicting no change. Against internal photoemission, the conduction edges of insulators other than silica lay 0.5 eV too low on silicon, on average, and 0.5 eV too high on germanium. Barriers for holes were 0.7 eV too high on average, and Al₂O₃'s and HfO₂'s on silicon 0.9 to 2.3 eV too high. Nine of the alloy channels weren't compared, SiGe among them. The channel's gap, which the barrier for electrons subtracts, is unchecked, as are the density, the permittivity and the bonds.", "properties": {}}, "known_limit": "Where our DFT code holds a lanthanide's 4f shell in the core, it uses pslibrary's PAW files with an added f projector. That projector was set by agreement with VASP, so a repeat in VASP isn't wholly independent.", "caveats": ["The potential feels no long-range field, and it sets where the ions near the interface end up, and so the interface's dipole. Melting eight pairs again in r²SCAN moved their mean barriers by up to 0.7 eV, and the standard errors leave that out.", "A stack has a gap if r²SCAN gives it over 0.3 eV at its one k-point. The others are averaged in, and the mean is unsound if they are the majority.", "The learned potential treated Ho as Y. DFT has Ho with its 4f shell in the core, so the edges leave out any 4f levels.", "By our own rule, a cell is partly crystallised if its cations' strongest Bragg peak is over half a perfect crystal's. Glassy ones have 0.15 to 0.4 of it, and some lie between.", "The hybrid's gaps of these glasses can miss those of real films by about 2 eV either way. Silica's is 9.9 eV against a measured 8.9 (Afanas'ev and Stesmans, 2000)."], "this_stack": {"electron_barrier_ev": 2.306, "hole_barrier_ev": 2.32, "r2scan_gap_at_one_k_point_ev": 0.542}, "mean_of_all_stacks": {"electron_barrier_ev": 2.266, "hole_barrier_ev": 2.36, "percent_with_a_gap": 90.0}, "partly_crystallised": false, "strongest_bragg_peak_of_the_cations": 0.264, "mean_atom_of_the_channel_faces": {"bonds_to_insulator_anions": 2.0, "bonds_to_insulator_cations": 0.0, "bonds_along_the_face": 0.0, "share_with_under_four_bonds": 0.062}, "largest_force_left_ev_angstrom": 0.117, "quench_ps": 13.8, "structure_from_learned_potential": {"lattice_angstrom": [[11.361, 0.0, 0.0], [0.0, 11.361, 0.0], [0.0, 0.0, 32.284]], "sites_fractional": [["Ge", 0.969, 0.9864, 0.4413], ["Ge", 0.2801, 0.2482, 0.4424], ["Ge", 0.9932, 0.4828, 0.4478], ["Ge", 0.2727, 0.7429, 0.4428], ["Ge", 0.4654, 0.9669, 0.4423], ["Ge", 0.7704, 0.256, 0.4369], ["Ge", 0.5066, 0.4432, 0.4633], ["Ge", 0.7754, 0.7488, 0.442], ["Ge", 0.1335, 0.3755, 0.4006], ["Ge", 0.3753, 0.113, 0.3943], ["Ge", 0.1244, 0.8661, 0.4015], ["Ge", 0.396, 0.6048, 0.4011], ["Ge", 0.6213, 0.3763, 0.3982], ["Ge", 0.878, 0.1228, 0.3914], ["Ge", 0.6235, 0.8627, 0.401], ["Ge", 0.8887, 0.6149, 0.3961], ["Ge", 0.0087, 0.2526, 0.3528], ["Ge", 0.242, 0.9937, 0.3533], ["Ge", 0.0019, 0.75, 0.353], ["Ge", 0.2534, 0.5032, 0.3545], ["Ge", 0.4996, 0.248, 0.3531], ["Ge", 0.7424, 0.9951, 0.3535], ["Ge", 0.4979, 0.7449, 0.354], ["Ge", 0.7479, 0.5009, 0.3534], ["Ge", 0.125, 0.125, 0.3079], ["Ge", 0.375, 0.375, 0.3079], ["Ge", 0.125, 0.625, 0.3079], ["Ge", 0.375, 0.875, 0.3079], ["Ge", 0.625, 0.125, 0.3079], ["Ge", 0.875, 0.375, 0.3079], ["Ge", 0.625, 0.625, 0.3079], ["Ge", 0.875, 0.875, 0.3079], ["Ge", 0.0, 0.0, 0.2639], ["Ge", 0.25, 0.25, 0.2639], ["Ge", 0.0, 0.5, 0.2639], ["Ge", 0.25, 0.75, 0.2639], ["Ge", 0.5, 0.0, 0.2639], ["Ge", 0.75, 0.25, 0.2639], ["Ge", 0.5, 0.5, 0.2639], ["Ge", 0.75, 0.75, 0.2639], ["Ge", 0.125, 0.375, 0.2199], ["Ge", 0.375, 0.125, 0.2199], ["Ge", 0.125, 0.875, 0.2199], ["Ge", 0.375, 0.625, 0.2199], ["Ge", 0.625, 0.375, 0.2199], ["Ge", 0.875, 0.125, 0.2199], ["Ge", 0.625, 0.875, 0.2199], ["Ge", 0.875, 0.625, 0.2199], ["Ge", 0.0, 0.25, 0.176], ["Ge", 0.25, 0.0, 0.176], ["Ge", 0.0, 0.75, 0.176], ["Ge", 0.25, 0.5, 0.176], ["Ge", 0.5, 0.25, 0.176], ["Ge", 0.75, 0.0, 0.176], ["Ge", 0.5, 0.75, 0.176], ["Ge", 0.75, 0.5, 0.176], ["Ge", 0.125, 0.125, 0.132], ["Ge", 0.375, 0.375, 0.132], ["Ge", 0.125, 0.625, 0.132], ["Ge", 0.375, 0.875, 0.132], ["Ge", 0.625, 0.125, 0.132], ["Ge", 0.875, 0.375, 0.132], ["Ge", 0.625, 0.625, 0.132], ["Ge", 0.875, 0.875, 0.132], ["Ge", 0.0012, 0.0011, 0.0906], ["Ge", 0.2501, 0.2536, 0.087], ["Ge", 0.0048, 0.4968, 0.0832], ["Ge", 0.2558, 0.7453, 0.0871], ["Ge", 0.5039, 0.0019, 0.0863], ["Ge", 0.7515, 0.2533, 0.0865], ["Ge", 0.4989, 0.5062, 0.0851], ["Ge", 0.7532, 0.7482, 0.0881], ["Ge", 0.1431, 0.3789, 0.0365], ["Ge", 0.3793, 0.1331, 0.0436], ["Ge", 0.1306, 0.8789, 0.0501], ["Ge", 0.3821, 0.6386, 0.0365], ["Ge", 0.6352, 0.388, 0.0421], ["Ge", 0.8881, 0.1303, 0.0464], ["Ge", 0.6453, 0.8868, 0.0441], ["Ge", 0.8796, 0.6326, 0.0413], ["Ge", 0.0317, 0.2199, 0.9995], ["Ge", 0.2444, 0.0061, 0.0052], ["Ge", 0.9986, 0.7783, 0.0036], ["Ge", 0.2905, 0.4889, 0.9887], ["Ge", 0.4951, 0.2737, 0.0003], ["Ge", 0.795, 0.9907, 0.9998], ["Ge", 0.5303, 0.7691, 0.9963], ["Ge", 0.7338, 0.5386, 0.9941], ["O", 0.2092, 0.2522, 0.9107], ["O", 0.6833, 0.6779, 0.6279], ["O", 0.8098, 0.265, 0.7132], ["O", 0.0323, 0.3406, 0.7658], ["Ho", 0.6213, 0.2739, 0.6947], ["O", 0.3493, 0.8723, 0.4638], ["Ho", 0.5643, 0.8176, 0.596], ["O", 0.9957, 0.8163, 0.8321], ["O", 0.1296, 0.0991, 0.9835], ["O", 0.0704, 0.7203, 0.9619], ["Ho", 0.508, 0.4959, 0.7432], ["O", 0.1647, 0.918, 0.7432], ["O", 0.7874, 0.8141, 0.7885], ["O", 0.4145, 0.309, 0.4658], ["Ho", 0.6312, 0.7138, 0.7957], ["Ho", 0.276, 0.267, 0.5895], ["Ho", 0.7968, 0.6424, 0.6875], ["O", 0.5065, 0.128, 0.6955], ["Ho", 0.7683, 0.0183, 0.6307], ["O", 0.8674, 0.3727, 0.4571], ["O", 0.5538, 0.2244, 0.9521], ["O", 0.7588, 0.4778, 0.945], ["Ho", 0.5715, 0.9589, 0.7148], ["O", 0.1305, 0.4385, 0.6602], ["O", 0.6722, 0.0861, 0.8704], ["Ho", 0.5624, 0.2017, 0.5134], ["O", 0.669, 0.6064, 0.7371], ["Ho", 0.5808, 0.4044, 0.9171], ["O", 0.81, 0.2478, 0.8018], ["O", 0.3827, 0.4326, 0.5997], ["O", 0.6163, 0.5624, 0.872], ["O", 0.1942, 0.8747, 0.5587], ["Ho", 0.6178, 0.2385, 0.8218], ["O", 0.1704, 0.6414, 0.5814], ["O", 0.9183, 0.8979, 0.6349], ["O", 0.9627, 0.0401, 0.7842], ["O", 0.4363, 0.5383, 0.4971], ["Ho", 0.8121, 0.0079, 0.5261], ["O", 0.4124, 0.0328, 0.8837], ["O", 0.0021, 0.5756, 0.8851], ["O", 0.1657, 0.3918, 0.5534], ["Ho", 0.1034, 0.0955, 0.9098], ["Ho", 0.8043, 0.9245, 0.8442], ["O", 0.9577, 0.3337, 0.8717], ["O", 0.619, 0.3565, 0.7627], ["Ho", 0.3261, 0.8652, 0.9008], ["O", 0.1654, 0.1243, 0.564], ["O", 0.1593, 0.9162, 0.6497], ["O", 0.912, 0.5038, 0.7127], ["O", 0.6971, 0.444, 0.5744], ["Ho", 0.4881, 0.9772, 0.8179], ["O", 0.4179, 0.6994, 0.8925], ["Ho", 0.2762, 0.7857, 0.6172], ["O", 0.1434, 0.9088, 0.8905], ["O", 0.0583, 0.1201, 0.6895], ["O", 0.2388, 0.4311, 0.8414], ["O", 0.212, 0.6757, 0.4869], ["Ho", 0.0514, 0.2277, 0.5231], ["Ho", 0.5657, 0.0448, 0.9243], ["O", 0.3124, 0.8776, 0.8154], ["O", 0.3179, 0.1719, 0.6449], ["O", 0.2156, 0.1764, 0.4843], ["O", 0.5978, 0.9417, 0.6451], ["Ho", 0.3193, 0.7952, 0.7515], ["Ho", 0.1278, 0.9487, 0.8141], ["Ho", 0.0787, 0.7343, 0.5308], ["Ho", 0.8094, 0.103, 0.7531], ["Ho", 0.0562, 0.9829, 0.5932], ["O", 0.7458, 0.059, 0.9545], ["O", 0.6759, 0.125, 0.5583], ["O", 0.7873, 0.9908, 0.6989], ["Ho", 0.818, 0.411, 0.763], ["O", 0.2649, 0.6568, 0.6734], ["O", 0.6101, 0.8463, 0.8497], ["O", 0.924, 0.3425, 0.629], ["O", 0.8108, 0.7853, 0.893], ["O", 0.4432, 0.609, 0.7925], ["Ho", 0.3154, 0.0135, 0.5341], ["O", 0.9456, 0.6283, 0.638], ["O", 0.6699, 0.1977, 0.636], ["O", 0.6244, 0.6489, 0.9753], ["O", 0.4437, 0.1628, 0.8097], ["O", 0.9003, 0.8864, 0.9805], ["O", 0.8323, 0.5542, 0.809], ["Ho", 0.996, 0.2132, 0.8184], ["Ho", 0.3105, 0.5445, 0.5478], ["Ho", 0.8338, 0.4906, 0.8729], ["O", 0.6409, 0.0575, 0.7772], ["O", 0.9277, 0.6119, 0.5498], ["O", 0.53, 0.4472, 0.6743], ["Ho", 0.7915, 0.4924, 0.5158], ["O", 0.41, 0.9346, 0.5899], ["Ho", 0.8233, 0.1933, 0.9057], ["O", 0.7252, 0.8855, 0.5723], ["O", 0.9399, 0.7499, 0.7158], ["O", 0.9086, 0.1083, 0.5752], ["O", 0.9168, 0.359, 0.5423], ["Ho", 0.6235, 0.7302, 0.9034], ["O", 0.9351, 0.0726, 0.8738], ["O", 0.1289, 0.6287, 0.7596], ["O", 0.309, 0.9429, 0.9627], ["O", 0.9543, 0.8679, 0.5497], ["O", 0.3826, 0.9042, 0.6993], ["O", 0.5131, 0.8393, 0.7653], ["O", 0.4235, 0.4012, 0.9766], ["Ho", 0.2504, 0.0441, 0.6911], ["Ho", 0.019, 0.4807, 0.5936], ["Ho", 0.5639, 0.522, 0.611], ["O", 0.971, 0.2319, 0.95], ["Ho", 0.9432, 0.699, 0.7841], ["O", 0.626, 0.3852, 0.4936], ["Ho", 0.1218, 0.4224, 0.8975], ["O", 0.9786, 0.0698, 0.4874], ["O", 0.4356, 0.6683, 0.59], ["O", 0.5353, 0.857, 0.9497], ["Ho", 0.0737, 0.6171, 0.6906], ["Ho", 0.993, 0.9332, 0.6993], ["O", 0.7377, 0.6627, 0.4842], ["O", 0.3245, 0.4347, 0.7317], ["O", 0.7112, 0.3292, 0.8791], ["O", 0.2417, 0.5176, 0.9396], ["Ho", 0.4906, 0.0985, 0.6232], ["Ho", 0.4084, 0.5471, 0.8542], ["Ho", 0.994, 0.3064, 0.6888], ["Ho", 0.329, 0.2228, 0.8583], ["Ho", 0.0011, 0.7607, 0.8995], ["Ho", 0.8557, 0.7474, 0.593], ["O", 0.7272, 0.1559, 0.4758], ["O", 0.4699, 0.3595, 0.8661], ["O", 0.4837, 0.0353, 0.4908], ["O", 0.1626, 0.1282, 0.8391], ["Ho", 0.7931, 0.2754, 0.5877], ["O", 0.8592, 0.8791, 0.4616], ["Ho", 0.3163, 0.4735, 0.6658], ["Ho", 0.1844, 0.4547, 0.7764], ["O", 0.4175, 0.1719, 0.5606]]}, "structure_after_r2scan": {"lattice_angstrom": [[11.361, 0.0, 0.0], [0.0, 11.361, 0.0], [0.0, 0.0, 32.284]], "sites_fractional": [["Ge", 0.9585, 0.9912, 0.4423], ["Ge", 0.2684, 0.2471, 0.4436], ["Ge", 0.9839, 0.4819, 0.4503], ["Ge", 0.2638, 0.7474, 0.4447], ["Ge", 0.4579, 0.9713, 0.4439], ["Ge", 0.7596, 0.2583, 0.4379], ["Ge", 0.4903, 0.4447, 0.4656], ["Ge", 0.7701, 0.7506, 0.4418], ["Ge", 0.1246, 0.3754, 0.4023], ["Ge", 0.3682, 0.1149, 0.3954], ["Ge", 0.1179, 0.8696, 0.4005], ["Ge", 0.3814, 0.6132, 0.3989], ["Ge", 0.614, 0.3786, 0.3968], ["Ge", 0.8706, 0.1268, 0.3907], ["Ge", 0.6185, 0.8657, 0.4029], ["Ge", 0.8846, 0.6165, 0.397], ["Ge", 0.0072, 0.2521, 0.3529], ["Ge", 0.2417, 0.9933, 0.353], ["Ge", 0.9989, 0.7474, 0.3527], ["Ge", 0.2481, 0.4965, 0.3545], ["Ge", 0.4961, 0.2456, 0.353], ["Ge", 0.7399, 0.9935, 0.3536], ["Ge", 0.4985, 0.7458, 0.3543], ["Ge", 0.7474, 0.5016, 0.3535], ["Ge", 0.125, 0.125, 0.3079], ["Ge", 0.375, 0.375, 0.3079], ["Ge", 0.125, 0.625, 0.3079], ["Ge", 0.375, 0.875, 0.3079], ["Ge", 0.625, 0.125, 0.3079], ["Ge", 0.875, 0.375, 0.3079], ["Ge", 0.625, 0.625, 0.3079], ["Ge", 0.875, 0.875, 0.3079], ["Ge", 0.0, 0.0, 0.2639], ["Ge", 0.25, 0.25, 0.2639], ["Ge", 0.0, 0.5, 0.2639], ["Ge", 0.25, 0.75, 0.2639], ["Ge", 0.5, 0.0, 0.2639], ["Ge", 0.75, 0.25, 0.2639], ["Ge", 0.5, 0.5, 0.2639], ["Ge", 0.75, 0.75, 0.2639], ["Ge", 0.125, 0.375, 0.2199], ["Ge", 0.375, 0.125, 0.2199], ["Ge", 0.125, 0.875, 0.2199], ["Ge", 0.375, 0.625, 0.2199], ["Ge", 0.625, 0.375, 0.2199], ["Ge", 0.875, 0.125, 0.2199], ["Ge", 0.625, 0.875, 0.2199], ["Ge", 0.875, 0.625, 0.2199], ["Ge", 0.0, 0.25, 0.176], ["Ge", 0.25, 0.0, 0.176], ["Ge", 0.0, 0.75, 0.176], ["Ge", 0.25, 0.5, 0.176], ["Ge", 0.5, 0.25, 0.176], ["Ge", 0.75, 0.0, 0.176], ["Ge", 0.5, 0.75, 0.176], ["Ge", 0.75, 0.5, 0.176], ["Ge", 0.125, 0.125, 0.132], ["Ge", 0.375, 0.375, 0.132], ["Ge", 0.125, 0.625, 0.132], ["Ge", 0.375, 0.875, 0.132], ["Ge", 0.625, 0.125, 0.132], ["Ge", 0.875, 0.375, 0.132], ["Ge", 0.625, 0.625, 0.132], ["Ge", 0.875, 0.875, 0.132], ["Ge", 0.9996, 0.0008, 0.0906], ["Ge", 0.2467, 0.2546, 0.0875], ["Ge", 0.0014, 0.4974, 0.0829], ["Ge", 0.2535, 0.7464, 0.0869], ["Ge", 0.5016, 0.0019, 0.0871], ["Ge", 0.7497, 0.2537, 0.0869], ["Ge", 0.497, 0.5056, 0.0852], ["Ge", 0.7545, 0.7461, 0.0873], ["Ge", 0.1327, 0.3722, 0.0357], ["Ge", 0.3734, 0.1313, 0.0449], ["Ge", 0.1255, 0.8775, 0.0487], ["Ge", 0.3761, 0.6337, 0.0358], ["Ge", 0.6285, 0.3834, 0.0417], ["Ge", 0.8796, 0.125, 0.0463], ["Ge", 0.6382, 0.8824, 0.045], ["Ge", 0.8783, 0.6303, 0.0377], ["Ge", 0.0209, 0.2098, 0.9978], ["Ge", 0.2378, 0.01, 0.0055], ["Ge", 0.9951, 0.7827, 0.9998], ["Ge", 0.2789, 0.4823, 0.9897], ["Ge", 0.4846, 0.2703, 0.001], ["Ge", 0.7809, 0.9877, 0.0001], ["Ge", 0.5303, 0.7591, 0.9971], ["Ge", 0.7258, 0.5287, 0.9931], ["O", 0.1847, 0.2537, 0.9081], ["O", 0.6624, 0.6813, 0.6265], ["O", 0.7922, 0.2754, 0.7123], ["O", 0.02, 0.3432, 0.765], ["Ho", 0.6103, 0.2856, 0.6903], ["O", 0.3456, 0.8715, 0.4646], ["Ho", 0.5443, 0.8214, 0.5968], ["O", 0.9738, 0.8175, 0.829], ["O", 0.1229, 0.0955, 0.9806], ["O", 0.0701, 0.7485, 0.9554], ["Ho", 0.4892, 0.4879, 0.7437], ["O", 0.1299, 0.9231, 0.7376], ["O", 0.7647, 0.8113, 0.7852], ["O", 0.404, 0.3084, 0.466], ["Ho", 0.605, 0.7158, 0.7907], ["Ho", 0.2637, 0.2739, 0.5908], ["Ho", 0.776, 0.6397, 0.686], ["O", 0.5042, 0.1386, 0.6962], ["Ho", 0.7416, 0.0226, 0.6292], ["O", 0.8539, 0.373, 0.4589], ["O", 0.5317, 0.214, 0.9521], ["O", 0.7457, 0.4581, 0.9454], ["Ho", 0.5543, 0.9675, 0.7153], ["O", 0.1122, 0.4536, 0.6604], ["O", 0.6485, 0.0787, 0.8725], ["Ho", 0.5493, 0.2046, 0.515], ["O", 0.6589, 0.5881, 0.7383], ["Ho", 0.5628, 0.3941, 0.9169], ["O", 0.7893, 0.2543, 0.8002], ["O", 0.3629, 0.4413, 0.6009], ["O", 0.5935, 0.553, 0.8786], ["O", 0.1741, 0.8828, 0.5576], ["Ho", 0.6, 0.2278, 0.8215], ["O", 0.1514, 0.6501, 0.5817], ["O", 0.8944, 0.9065, 0.6329], ["O", 0.9383, 0.0477, 0.7822], ["O", 0.4152, 0.536, 0.4993], ["Ho", 0.7986, 0.0126, 0.5257], ["O", 0.3875, 0.0186, 0.8832], ["O", 0.9751, 0.5769, 0.8897], ["O", 0.15, 0.3975, 0.5556], ["Ho", 0.076, 0.0988, 0.9059], ["Ho", 0.7749, 0.9266, 0.8395], ["O", 0.9424, 0.333, 0.8722], ["O", 0.5958, 0.3461, 0.7613], ["Ho", 0.2947, 0.8605, 0.9066], ["O", 0.1531, 0.1307, 0.5657], ["O", 0.1341, 0.9248, 0.6469], ["O", 0.8931, 0.5077, 0.7125], ["O", 0.6806, 0.4469, 0.5741], ["Ho", 0.4577, 0.9656, 0.8167], ["O", 0.3965, 0.7073, 0.8893], ["Ho", 0.2547, 0.7969, 0.6154], ["O", 0.1225, 0.9144, 0.8874], ["O", 0.0248, 0.1276, 0.6877], ["O", 0.2153, 0.4553, 0.8405], ["O", 0.1985, 0.684, 0.4882], ["Ho", 0.0362, 0.2318, 0.5256], ["Ho", 0.5422, 0.0351, 0.9257], ["O", 0.2839, 0.887, 0.804], ["O", 0.2968, 0.1796, 0.6467], ["O", 0.2034, 0.1807, 0.4868], ["O", 0.5768, 0.942, 0.6462], ["Ho", 0.2883, 0.8105, 0.7413], ["Ho", 0.1024, 0.9524, 0.8104], ["Ho", 0.0606, 0.74, 0.5312], ["Ho", 0.7878, 0.1136, 0.7517], ["Ho", 0.0357, 0.9891, 0.5914], ["O", 0.7223, 0.0542, 0.9559], ["O", 0.6705, 0.1303, 0.5565], ["O", 0.7635, 0.0003, 0.6976], ["Ho", 0.7871, 0.42, 0.7621], ["O", 0.2421, 0.6788, 0.6754], ["O", 0.5868, 0.8389, 0.8448], ["O", 0.9054, 0.3503, 0.6293], ["O", 0.7859, 0.7941, 0.89], ["O", 0.446, 0.5924, 0.7962], ["Ho", 0.2991, 0.023, 0.536], ["O", 0.9214, 0.6328, 0.6376], ["O", 0.6492, 0.2002, 0.633], ["O", 0.6212, 0.6419, 0.9744], ["O", 0.4261, 0.152, 0.811], ["O", 0.8873, 0.8869, 0.9801], ["O", 0.8202, 0.5503, 0.8106], ["Ho", 0.9739, 0.2199, 0.817], ["Ho", 0.2893, 0.5487, 0.5496], ["Ho", 0.8158, 0.4821, 0.8737], ["O", 0.6298, 0.0492, 0.7809], ["O", 0.911, 0.6178, 0.5504], ["O", 0.5127, 0.4568, 0.6731], ["Ho", 0.7788, 0.4953, 0.5165], ["O", 0.3885, 0.9384, 0.5912], ["Ho", 0.7977, 0.1839, 0.9064], ["O", 0.704, 0.8925, 0.5727], ["O", 0.9107, 0.7531, 0.7136], ["O", 0.9004, 0.1205, 0.5708], ["O", 0.9037, 0.3672, 0.5436], ["Ho", 0.6005, 0.7306, 0.9002], ["O", 0.909, 0.0746, 0.8708], ["O", 0.0998, 0.6328, 0.7575], ["O", 0.3147, 0.9476, 0.9653], ["O", 0.9347, 0.8724, 0.5496], ["O", 0.359, 0.9334, 0.6965], ["O", 0.4875, 0.8343, 0.7595], ["O", 0.4116, 0.3961, 0.9774], ["Ho", 0.2092, 0.0544, 0.6886], ["Ho", 0.0003, 0.4869, 0.5939], ["Ho", 0.5441, 0.5262, 0.61], ["O", 0.949, 0.2126, 0.95], ["Ho", 0.9175, 0.6982, 0.7822], ["O", 0.6127, 0.3886, 0.4937], ["Ho", 0.1065, 0.4284, 0.8958], ["O", 0.9656, 0.0756, 0.488], ["O", 0.4137, 0.6732, 0.5918], ["O", 0.5282, 0.847, 0.9506], ["Ho", 0.0496, 0.626, 0.6901], ["Ho", 0.9594, 0.938, 0.697], ["O", 0.7311, 0.6638, 0.4838], ["O", 0.3025, 0.4523, 0.7301], ["O", 0.6907, 0.3199, 0.8779], ["O", 0.2267, 0.5117, 0.9409], ["Ho", 0.4629, 0.0976, 0.628], ["Ho", 0.3919, 0.5429, 0.8559], ["Ho", 0.9734, 0.3176, 0.6897], ["Ho", 0.3134, 0.2052, 0.8605], ["Ho", 0.9742, 0.7654, 0.8954], ["Ho", 0.8347, 0.7533, 0.5925], ["O", 0.7097, 0.1572, 0.4749], ["O", 0.4434, 0.3511, 0.8679], ["O", 0.468, 0.0418, 0.4925], ["O", 0.14, 0.1293, 0.8374], ["Ho", 0.7789, 0.2805, 0.587], ["O", 0.851, 0.8834, 0.4618], ["Ho", 0.2956, 0.4968, 0.6655], ["Ho", 0.1633, 0.4647, 0.7756], ["O", 0.4058, 0.1761, 0.5638]]}, "definitions": "The barrier for holes is the channel's valence edge less the insulator's, and that for electrons is the insulator's conduction edge less the channel's. By our own rule, the glass's valence edge passes over one filled level for every 20 anions, which in oxides usually puts it 0.2 to 0.7 eV under the highest, and with nitrogen can put it further. Its conduction edge passes over up to as many empty levels that are spread over fewer than ten atoms.", "run_times": ["r²SCAN and HSE06 on the channel's crystal in our DFT code (8 atoms): 44 s on 16 vCPUs (Intel Xeon).", "melt, quench and vibrations of the glass with PET-MAD, 6 runs (95 atoms): 888 to 1,069 s each on 4 vCPUs (Intel Xeon).", "r²SCAN relaxation of the glass in our DFT code, 6 runs (95 atoms): 86 to 418 s each on 16 vCPUs (AMD EPYC).", "levels of the glass in our DFT code, once with HSE06 and twice with dielectric-dependent PBE0, 6 runs (95 atoms): 182 to 625 s each on 16 vCPUs (AMD EPYC, Intel Xeon).", "melt and quench of the insulator on the channel with PET-MAD, 10 runs (224 atoms): 903 to 1,505 s each on 16 vCPUs (AMD EPYC, Intel Xeon).", "r²SCAN relaxation of the stack in our DFT code, 10 runs (224 atoms): 329 to 1,108 s each on 16 vCPUs (AMD EPYC, Intel Xeon)."]}